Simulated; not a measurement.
{"formula": "Au4SiSb", "space_group": "P-1", "property": "Mössbauer parameters", "of": {"nucleus": "197Au"}, "method": {"name": "r²SCAN", "program": "dft", "known_error": "Those of linear gold(I) were 11 to 38% too small, and those of square-planar gold(III) up to 1.9 mm/s off, most of all where the measured one is near zero."}, "notes": ["Spin–orbit coupling is left out, which can move the gradients at and beside Au and Sb. In our tests it moved some heavy elements' by next to nothing, and Bi's in Bi₂Se₃ by over half.", "Where the asymmetry is near 1, the signs and Vzz's axis say little."], "caution": "The crystal's structure or ground state is in some doubt; see the notes after the results.", "structure": {"cell": {"a": 4.73, "b": 6.907, "c": 8.096, "alpha": 99.2, "beta": 89.99, "gamma": 69.69}, "sites": [["Au", "2i", 0.0223, 0.34, 0.1], ["Au", "2i", -0.1497, 0.8913, 0.3991], ["Au", "2i", 0.3489, 0.9105, 0.8772], ["Au", "2i", 0.302, 0.4009, 0.4312], ["Si", "2i", -0.1347, 0.2537, 0.3641], ["Sb", "2i", 0.4531, 0.2803, 0.8361]], "relaxed_in": "r²SCAN", "starting_structure": "a calculated one from the Alexandria database"}, "values": {"sites": {"Au1": {"isomer_shift_mm_per_s": null, "quadrupole_splitting_mm_per_s": 1.97, "Vzz_1e21_V_per_m2": 16.8, "asymmetry": 0.82, "Vzz_axis": "at 77° to its shortest bond (to Si)"}, "Au2": {"isomer_shift_mm_per_s": null, "quadrupole_splitting_mm_per_s": 3.18, "Vzz_1e21_V_per_m2": 27.8, "asymmetry": 0.69, "Vzz_axis": "at 80° to its shortest bond (to Si)"}, "Au3": {"isomer_shift_mm_per_s": null, "quadrupole_splitting_mm_per_s": 1.63, "Vzz_1e21_V_per_m2": 14.6, "asymmetry": 0.56, "Vzz_axis": "at 81° to its shortest bond (to Si)"}, "Au4": {"isomer_shift_mm_per_s": null, "quadrupole_splitting_mm_per_s": -2.1, "Vzz_1e21_V_per_m2": -18.7, "asymmetry": 0.61, "Vzz_axis": "towards a neighbouring Si"}}}, "ground_state": {"method": "r²SCAN", "program": "dft", "energy_above_hull_meV_per_atom": 24, "magnetic_order": "none"}, "notes_on_the_results": {"notes": ["The parameters are for atoms at rest. Velocities are for the γ ray of 77.3 keV. The splitting has the sign of eQVzz, for the ground level's tabulated quadrupole moment Q of +547 mb (Stone, IAEA, INDC(NDS)-0833, 2021). A site's number counts its element's sites in the structure's order.", "At Au1 the isomer shift comes out as +1.78 mm/s.", "At Au2 the isomer shift comes out as +2.22 mm/s.", "At Au3 the isomer shift comes out as +0.98 mm/s.", "At Au4 the isomer shift comes out as +1.67 mm/s.", "By Löwdin's projections in the DFT code, Au1's d orbitals hold 9.66 electrons, and dxy + dx²−y² − (dxz + dyz)/2 − dz² is −0.12, with z along the axis of Vzz; Au2's d orbitals hold 9.65 electrons, and dxy + dx²−y² − (dxz + dyz)/2 − dz² is −0.17, with z along the axis of Vzz; Au4's d orbitals hold 9.64 electrons, and dxy + dx²−y² − (dxz + dyz)/2 − dz² is +0.08, with z along the axis of Vzz. These counts move charge from anions to cations, so they compare only between sites with like neighbours, and to about 0.03 electron. A positive imbalance makes Vzz more positive, but uneven p orbitals, which aren't counted, often outweigh it.", "The isomer shift is against a source in Pt, from the density at the nucleus by a straight line that is fitted to the measured shifts of 12 sites. It misses those by nearly a fifth of their range, so the shift isn't given as a value.", "The remaining notes are on the crystal's structure and ground state.", "The crystal's relaxation moved far from the starting structure."]}, "run_times": {"this_property": ["r²SCAN single point with electric field gradients (12 atoms, 882 k-points): 72 s on 16 vCPUs (Intel Xeon).", "r²SCAN single point with electric field gradients on a coarser k-mesh as a check (12 atoms, 378 k-points): 1.7 min on 4 vCPUs (Intel Xeon).", "r²SCAN single point (12 atoms, 378 k-points): 32 s on 16 vCPUs (AMD EPYC).", "Together these used 34 vCPU-minutes."]}}